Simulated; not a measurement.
{"fragment": "RhCl(PF3)", "formula": "RhPClF3", "covered_by": "N*, 6 in the cell, or 6.0 a nm²", "face": "Rh(111)", "about": "Part of a network of reactions for the thermal atomic layer deposition of Rh on itself. The slab was cut from the crystal at rev-vdW-DF2's lattice (a = 3.811 Å), and is 6.6 Å thick, with its lowest 50% of atoms held. In rev-vdW-DF2's tests of this slab with Cl, CO and an adatom, a finer k-mesh than the energies' moved an energy of adsorption by up to 0.01 eV (0.6%), a wider cell (where the site was the same) by 0.04 eV (2.1%), and more held layers by 0.06 eV (3.0%), where the percentages are of those energies' mean size. The clean slab has no moment in rev-vdW-DF2, but r²SCAN+rVV10 has a magnetic state that is 3 meV an atom lower, which isn't used.", "method": "Plane-wave PAW DFT in our DFT code. rev-vdW-DF2 made the structures and vibrations, from starts that learned potentials proposed, and r²SCAN+rVV10, optB88-vdW and RPBE are single points on those structures. optB88-vdW is close kin to rev-vdW-DF2, so their agreement shows little. RPBE has no dispersion, so it binds large fragments too weakly, to the slab and to each other. A star marks what is adsorbed. Energies are electronic, with no zero-point energy unless they say so. PET-MAD ran with D3 dispersion. The slab is Rh64, with its lowest 32 atoms held, in a cell of 1.01 nm² by 25 Å, with a dipole correction. Its k-mesh is 2×2 shifted for structures and 3×3 shifted for energies, which are extrapolated from a Gaussian smearing of 0.2 eV. Each energy had a search for lower electronic states. rev-vdW-DF2's also tested for a magnet, and the other methods have spin only where it found one. In a bond or a structure the slab's atoms are marked (s) and the layer's (l), and z is from the slab's highest atom under the layer alone. Atoms count as bonded within 1.22 times the sum of their covalent radii plus 0.1 Å, and hollows of different stacking aren't told apart. Wavenumbers are with the slab held still, so by the reduced mass the stretch of a bond to one of its atoms is too low, by up to about half where that atom is much the lighter. The layer is held still too, so the stretch of a heavy atom's bond to one of its light atoms can be several times too low. The layer's copies are spectators, and whatever the equation names is added to them. Every structure has that same count, which stay whole on the slab but are arranged anew, and its energy is taken against the layer alone, as its own search arranged it, which needn't be the lowest way. What is added can squeeze the spectators into the rest of a small cell, which can cost more than on a wide face at this coverage. Only a metal atom that is added, bare or in a complex, may bond to spectators, and not if one of its ligands is their like. Any other bond to one counts as another species, and so as another step. Whether such a layer would form, or last at a process's temperature, isn't tested here.", "the_layer_alone_in_rev-vdW-DF2": {"copies_by_their_bonds": {"N to 3 Rh": 6}}, "known_errors": ["Against 9 binding energies of H, O and small molecules on Ru, Rh and Ir, derived from measurements, the mean absolute error was 0.33 eV (29% of the mean size) in rev-vdW-DF2, 0.49 (43%) in r²SCAN+rVV10, 0.33 (29%) in optB88-vdW and 0.29 (25%) in RPBE. In rev-vdW-DF2, all of them were too strong. RPBE's error is mostly that of NH₃ and two alkanes, which it binds too weakly or not at all. In rev-vdW-DF2, 7 differences between them of over 0.2 eV (0.61 on average) were 25% off, and 100% had the right sign. So rev-vdW-DF2 missed our pass mark (0.2 eV and 25%, with differences under 50% off and 85% right in sign). Trends between faces are barely tested. No measured case had a halogen, a precursor or a large ligand, or was on Mo or a compound.", "In all 26 whole reactions that were checked against tabulated enthalpies (of metal halides, carbonyls and RuO₄), all four methods put the way from the gaseous precursor to the film too far uphill, by a mean 1.6 to 1.9 eV a molecule (47% to 57% of the mean size). Their spread doesn't show this error, and how it's shared among the steps is unknown.", "That check is of clean faces. Among spectators only two values were checked, water's binding among O on Ru and CO's barrier to burning among O on Rh (with 0.44 of a layer, against the measured 0.5), and the mean absolute error was 0.18 eV (20% of the mean size) in rev-vdW-DF2, 0.33 (37%) in r²SCAN+rVV10, 0.18 (21%) in optB88-vdW and 0.27 (30%) in RPBE. These are too few for a pass.", "A lower arrangement may exist. A fragment that is no step's reactant has seldom had such a start.", "Of 161 random states and tops on covered faces, a search twice as long from another seed found one lower by over 0.1 eV for 29 (18%), by 1.12 eV at most, and only a higher one for 25. It found one for 1 of the 2 that had none.", "In 14 random cases with no spin in the narrower cells, VASP's r²SCAN+rVV10 gave the saddles' heights over their two ends within 0.008 eV of this program's on average (1.0% of their mean size), and 0.04 eV at worst."], "search": "The learned potential PET-MAD relaxed 56 starts, and then 32 changes to the lowest. Some were set aside, as it broke up (2 starts). Another learned potential relaxed the lowest again. DFT relaxed 5 of the proposed structures.", "reaction": "Rh(solid) + HCl(g) + 3 HF(g) + PH3(g) → RhCl(PF3)* + 3.5 H2(g)", "its_energy_eV": {"covered": {"rev-vdW-DF2": -2.85, "r²SCAN+rVV10": -3.29, "optB88-vdW": -3.11, "RPBE": -1.57, "range": "1.72 eV, 64% of their mean size (0.44 eV without RPBE)", "signs": "agree"}, "clean": {"rev-vdW-DF2": -3.21, "r²SCAN+rVV10": -3.85, "optB88-vdW": -3.43, "RPBE": -1.84}}, "rise_from_the_clean_face_eV": {"rev-vdW-DF2": 0.35, "r²SCAN+rVV10": 0.56, "optB88-vdW": 0.32, "RPBE": 0.27, "range": "0.29 eV, 77% of their mean size (0.24 eV without RPBE)", "signs": "agree"}, "in_rev-vdW-DF2": {"bonded": "Rh to 2 Rh; Cl to 1 Rh; Rh to a spectator's N", "bonded_on_the_clean_face": "Rh to 3 Rh; Cl to 1 Rh; P to 1 Rh", "bonds_to_the_slab_Å": {"Rh1–Rh(s)": [2.6, 2.79], "Cl2–Rh(s)": [2.4]}, "own_bonds_Å": {"Rh1–Cl2": 2.35, "Rh1–P4": 2.17, "F3–P4": 1.58, "P4–F5": 1.57, "P4–F6": 1.57}, "bader_charge_e": 0.13, "bader_charges_e": {"Rh1": 0.38, "Cl2": -0.37, "F3": -0.79, "P4": 2.48, "F5": -0.78, "F6": -0.79}, "work_function_eV": {"the_layer_alone": 6.04, "with_it": 5.85}, "wavenumbers_cm-1": "29 32 37 71 92 100 161 188 204 208 269 289 347 349 491 828 842 848", "to_the_nearest_spectators_Å": ["Rh1–N(l) 1.92", "Rh1–N(l) 3.31", "Cl2–N(l) 3.37"], "structure_Å": "Rh1 0.00 0.00 2.07; Cl2 -2.23 0.72 2.22; F3 0.65 -0.96 5.13; P4 0.17 -1.42 3.70; F5 -1.08 -2.26 4.13; F6 1.19 -2.60 3.49; Rh(s) 0.45 0.94 -0.31; Rh(s) -0.89 -1.42 -0.16; Rh(s) -2.21 0.86 -0.17; N(l) 1.61 0.02 1.03; N(l) -0.80 -2.99 0.91; N(l) -4.91 -0.83 0.88"}, "run_times": ["a search for a fragment's layers with the learned potential PET-MAD (84 atoms): 974 s on 16 vCPUs (AMD EPYC).", "anneals by molecular dynamics, and relaxations with a learned potential, and not DFT (70 atoms): 98 s on one shared H100.", "relaxations with a learned potential, and not DFT, 2 runs (70 to 76 atoms): 1 to 2 s each on one shared H100.", "rev-vdW-DF2 relaxation of a slab in our DFT code, 9 runs (70 to 76 atoms): 39 to 445 s each on 16 vCPUs (AMD EPYC, Intel Xeon).", "rev-vdW-DF2 single point on a slab in our DFT code, with a search for lower electronic states, 4 runs (70 to 76 atoms): 27 to 1,646 s each on 16 vCPUs (AMD EPYC, Intel Xeon).", "a search for a fragment's poses with the learned potential PET-MAD (70 atoms): 612 s on 16 vCPUs (AMD EPYC).", "a search for a fragment's poses among spectators with the learned potential PET-MAD (76 atoms): 201 s on 16 vCPUs (Intel Xeon).", "r²SCAN+rVV10 single point on a slab in our DFT code, with a search for lower electronic states, 2 runs (70 to 76 atoms): 315 to 507 s each on 16 vCPUs (Intel Xeon).", "optB88-vdW single point on a slab in our DFT code, with a search for lower electronic states, 2 runs (70 to 76 atoms): 40 to 75 s each on 16 vCPUs (AMD EPYC, Intel Xeon).", "RPBE single point on a slab in our DFT code, with a search for lower electronic states, 2 runs (70 to 76 atoms): 45 to 114 s each on 16 vCPUs (AMD EPYC, Intel Xeon).", "rev-vdW-DF2 force constants of an adsorbate by finite differences in our DFT code (76 atoms): 4,850 s on 16 vCPUs (Intel Xeon)."]}